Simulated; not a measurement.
{"formula": "Ni2AuSn4", "space_group": "R-3m", "property": "surface energy and work function", "of": {"face": "(0 1 -1 2)", "termination": "Sn, with NiSn at 0.67 Å beneath it as cut"}, "method": {"name": "r²SCAN on a slab", "program": "dft", "known_error": "In our r²SCAN tests, work functions were 0.2 eV too low on average and up to 0.7 (37 faces of 16 crystals), and five elements' mean surface energies within 21% of measurement; compounds' are untested."}, "notes": ["The slab has no spin, so any moment that Ni would take up at the face is left out.", "The surface stress is rough: in our test on one face of a metal, it went from 0.8 to 1.9 N/m with the mesh and the thickness.", "The cut breaks 15.4 Ni–Sn (2.60 to 2.71 Å), 10.3 Sn–Sn (3.03 to 3.19 Å) and 5.1 Au–Sn (2.87 Å) bonds per nm², for the two new faces together.", "The slab is bare and stoichiometric. A learned potential (PET-OMat) chose its cut and starting positions, from which r²SCAN relaxed it. A reconstruction may have been missed, and no other thickness was tried.", "The values leave out spin–orbit coupling."], "values": {"surface_energy_J_per_m2": 1.03, "work_function_eV": 4.53, "tensile_surface_stress_averaged_over_directions_N_per_m": 0.9, "outer_atoms_move_out_from_slab_middle_A": {"Sn": 0.0}}, "structure": {"cell": {"a": 4.236, "c": 26.616}, "sites": [["Ni", "6c", 0, 0, 0.0997], ["Au", "3a", 0, 0, 0], ["Sn", "6c", 0, 0, 0.2004], ["Sn", "6c", 0, 0, 0.3894]], "relaxed_in": "r²SCAN", "starting_structure": "a calculated one from the Materials Project", "slab": {"atoms": 28, "thickness_A": 14.1, "surface_cell": {"a": 4.24, "b": 9.2, "gamma": 90.0}}}, "ground_state": {"method": "r²SCAN", "program": "dft", "energy_above_hull_meV_per_atom": 0, "magnetic_order": "none"}, "run_times": {"this_property": ["The learned potential PET-OMat, first guess at the structure, which DFT may not use (7 atoms): 11 s on 4 vCPUs (AMD EPYC).", "The learned potential PET-OMat, screening and relaxations of candidate slabs, 3 runs (at most 112 atoms): from 28 s (1 face) to 2.1 min (14 faces) on 16 vCPUs, summing to 3.3 min.", "r²SCAN relaxation in a fixed cell, 3 runs (cell with vacuum, 5 steps): from 11 s (14 atoms, 81 k-points) to 56 s (28 atoms, 36 k-points) on 16 vCPUs (AMD EPYC), summing to 1.9 min.", "r²SCAN single point, 2 runs (28 atoms, 78 k-points, cell with vacuum): 47 to 61 s each on 16 vCPUs (AMD EPYC).", "r²SCAN single point, 4 runs: from 26 s (14 atoms, 169 k-points, cell with vacuum) to 1.7 min (7 atoms, 1,482 k-points) on 4 vCPUs (AMD EPYC), summing to 4.7 min.", "Together these used 2.2 vCPU-hours.", "These runs were for 3 cuts of its faces together."]}}